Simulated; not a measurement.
{"material": "In(101) on PtCoO₂(01−12) (delafossite structure)", "family": "metal films on ceramics with which they would react", "design": {"metal": "In(101)", "substrate": "PtCoO2(01-12)"}, "interface": "In(101) on PtCoO₂(01−12) (delafossite structure)", "metal_structure": "body-centred tetragonal", "model": "A clean film on a clean face, at 0 K. It is strained to a common cell with at least six of its atoms to a layer, and never to a smaller one or a multiple of that, even where the two lattices match, so it usually meets the face at many different sites. The work of adhesion is the work to part them, or twice the metal's surface energy if that is less. The contact angle follows from it by the Young–Dupré equation.", "method": "r²SCAN+rVV10 with PAW at 450 eV, in the DFT code. The learned potential PET-MAD searched for the face's reconstruction and the film's placing, and DFT relaxed the lowest that it found, with the ceramic's lower half held and the film's outer layers rigid. There is no dipole correction. Each material's crystal and surface energy, and an insulator's band edges, were calculated once beforehand, and aren't among this design's timed runs.", "check_against_measurements": {"summary": "This method failed its check. On 45 pairs that would react, changes in the work of adhesion were 1.3 J/m² from those of liquid drops, mostly read at second hand, where 0.45 was allowed and predicting none gives 0.94. Under half of the large changes had the right sign. The drops' works were divided by 0.78, for temperature. A real drop lies on the products of its reaction, while this film lies on the unreacted crystal. The angle was not scored, and the height and any barrier are unchecked.", "properties": {}}, "known_limit": "There is no Hubbard U, and no spin unless the metal is a magnet, so the oxide's metal ions at the cut face may be poorly described.", "caution": "Some of these results are doubtful; see the notes after them.", "work_of_adhesion_J_per_m2": 1.03, "work_to_part_J_per_m2": 1.65, "work_to_part_before_sides_relax_J_per_m2": 2.01, "work_to_part_by_PET_MAD_J_per_m2": 1.26, "given_back_as_sides_relax_J_per_m2": {"film": 0.18, "ceramic": 0.18}, "contact_angle_degrees": 0, "metal_surface_energy_J_per_m2": 0.52, "ceramic_surface_energy_mean_of_both_faces_J_per_m2": 1.89, "first_layer_above_highest_ceramic_atom_angstrom": 1.79, "first_layer_to_nearest_ceramic_atom": {"In–O": {"least_angstrom": 2.24, "mean_angstrom": 2.76, "film_atoms": 11, "film_atoms_near_the_least": 5, "near_means_within_angstrom": 0.35}, "In–Co": {"least_angstrom": 2.58, "mean_angstrom": 3.0, "film_atoms": 11, "film_atoms_near_the_least": 6, "near_means_within_angstrom": 0.35}, "In–Pt": {"least_angstrom": 2.75, "mean_angstrom": 3.16, "film_atoms": 11, "film_atoms_near_the_least": 5, "near_means_within_angstrom": 0.35}}, "in_the_top_angstrom_of_a_cell_of_the_bare_face": "1 O, 1 Co and 1 Pt", "area_angstrom2": 103.6, "film_principal_strains": [0.018, -0.0264], "angle_as_laid_between_film_shortest_in_plane_bond_and_face_shortest_repeat_degrees": 30.8, "k_mesh": [5, 2, 1], "crystals": ["PtCoO₂ is indexed in R-3m, with a = 2.811 Å, c = 17.763 Å, as DFT relaxed it. It started from the Materials Project's entry mp-19210, which PET-MAD relaxed first."], "structure_relaxed_by_PET_MAD": {"cell_angstrom": [[-5.623, 0.0, 0.0], [-2.811, -18.419, 0.0], [0.0, 0.0, 29.467]], "elements": ["O", "O", "O", "O", "O", "O", "Co", "Co", "Co", "Co", "Co", "Co", "Pt", "Pt", "Pt", "Pt", "Pt", "Pt", "O", "O", "O", "O", "O", "O", "O", "O", "O", "O", "O", "O", "Co", "Co", "Co", "Co", "Co", "Co", "Pt", "Pt", "Pt", "Pt", "Pt", "Pt", "O", "O", "O", "O", "O", "O", "O", "O", "O", "O", "O", "O", "Co", "Co", "Co", "Co", "Co", "Co", "Pt", "Pt", "Pt", "Pt", "Pt", "Pt", "O", "O", "O", "O", "O", "O", "O", "O", "O", "O", "O", "O", "Co", "Co", "Co", "Co", "Co", "Co", "Pt", "Pt", "Pt", "Pt", "Pt", "Pt", "O", "O", "O", "O", "O", "O", "In", "In", "In", "In", "In", "In", "In", "In", "In", "In", "In", "In", "In", "In", "In", "In", "In", "In", "In", "In", "In", "In", "In", "In", "In", "In", "In", "In", "In", "In", "In", "In", "In", "In", "In", "In", "In", "In", "In", "In", "In", "In", "In", "In"], "positions_angstrom": [[-5.624, -9.092, 5.5], [-5.624, -2.952, 5.5], [-2.812, -9.092, 5.5], [-2.812, -2.952, 5.5], [-5.624, -15.231, 5.5], [-2.812, -15.231, 5.5], [-4.218, -8.022, 6.016], [-4.218, -1.882, 6.016], [-1.407, -8.022, 6.016], [-1.407, -1.882, 6.016], [-4.218, -14.161, 6.016], [-7.029, -14.161, 6.016], [-5.624, -10.968, 6.072], [-5.624, -4.828, 6.072], [-2.812, -10.968, 6.072], [-2.812, -4.828, 6.072], [-5.624, -17.107, 6.072], [-2.812, -17.107, 6.072], [-5.623, -6.8, 6.495], [-5.623, -0.66, 6.495], [-2.812, -6.8, 6.495], [-2.812, -0.66, 6.495], [-5.623, -12.939, 6.495], [-2.812, -12.939, 6.495], [-4.217, -8.427, 7.828], [-4.217, -2.287, 7.828], [-1.406, -8.427, 7.828], [-1.406, -2.287, 7.828], [-4.217, -14.567, 7.828], [-7.028, -14.567, 7.828], [-5.623, -7.276, 8.325], [-5.623, -1.136, 8.325], [-2.811, -7.276, 8.325], [-2.811, -1.136, 8.325], [-5.623, -13.415, 8.325], [-2.811, -13.415, 8.325], [-4.217, -10.346, 8.358], [-4.217, -4.207, 8.358], [-7.028, -10.346, 8.358], [-1.405, -4.207, 8.358], [-4.217, -16.486, 8.358], [-7.028, -16.486, 8.358], [-4.217, -12.271, 8.867], [-4.217, -6.131, 8.867], [-7.028, -12.271, 8.867], [-1.406, -6.131, 8.867], [-4.217, -18.41, 8.867], [-7.028, -18.41, 8.867], [-5.617, -7.775, 10.158], [-5.625, -1.631, 10.159], [-2.806, -7.778, 10.159], [-2.814, -1.634, 10.162], [-5.618, -13.916, 10.159], [-2.807, -13.915, 10.158], [-4.212, -6.636, 10.699], [-4.226, -0.491, 10.701], [-1.398, -6.634, 10.696], [-1.406, -0.49, 10.7], [-4.212, -12.779, 10.7], [-7.022, -12.779, 10.7], [-5.616, -9.716, 10.667], [-5.621, -3.57, 10.666], [-2.808, -9.716, 10.671], [-2.809, -3.57, 10.677], [-5.626, -15.853, 10.672], [-2.812, -15.854, 10.666], [-5.615, -11.633, 11.224], [-5.615, -5.486, 11.214], [-2.804, -11.636, 11.226], [-2.804, -5.492, 11.227], [-5.628, -17.769, 11.22], [-2.815, -17.76, 11.222], [-4.202, -7.148, 12.536], [-4.24, -1.002, 12.536], [-1.393, -7.14, 12.525], [-1.404, -0.997, 12.534], [-4.199, -13.298, 12.538], [-7.022, -13.297, 12.535], [-5.604, -12.15, 13.085], [-5.604, -6.002, 13.087], [-2.798, -12.127, 13.065], [-2.797, -5.983, 13.067], [-5.636, -18.287, 13.07], [-2.824, -18.27, 13.137], [-4.218, -9.108, 13.044], [-4.229, -2.956, 13.036], [-1.4, -9.096, 13.011], [-1.393, -2.95, 13.037], [-4.228, -15.257, 13.037], [-7.038, -15.258, 13.041], [-4.202, -11.029, 13.636], [-4.199, -4.875, 13.632], [-7.006, -11.021, 13.61], [-1.383, -4.886, 13.625], [-4.256, -17.166, 13.68], [-7.018, -17.169, 13.694], [-5.74, -1.331, 15.264], [-8.585, -2.058, 15.331], [-9.502, -5.41, 15.834], [-8.578, -8.455, 15.421], [-9.477, -11.732, 15.83], [-8.508, -14.89, 15.441], [-6.681, -4.402, 15.804], [-5.768, -7.76, 15.162], [-6.671, -10.888, 15.836], [-11.352, -14.028, 15.207], [-11.237, -17.303, 15.624], [-5.884, -4.058, 18.717], [-8.718, -5.839, 18.728], [-8.807, -9.173, 18.464], [-8.736, -12.672, 18.678], [-8.762, -16.001, 18.245], [-8.758, -19.214, 18.326], [-5.984, -7.499, 18.329], [-11.56, -10.819, 18.753], [-11.568, -14.249, 18.405], [-11.601, -17.522, 18.659], [-8.75, -2.397, 18.458], [-5.035, -2.399, 21.268], [-7.846, -4.073, 21.268], [-7.846, -7.422, 21.268], [-7.846, -10.771, 21.268], [-7.846, -14.12, 21.268], [-7.846, -17.469, 21.268], [-10.658, -5.748, 21.268], [-10.658, -9.097, 21.268], [-10.658, -12.446, 21.268], [-10.658, -15.794, 21.268], [-10.658, -19.143, 21.268], [-7.0, -2.562, 23.967], [-9.812, -4.236, 23.967], [-9.812, -7.585, 23.967], [-9.812, -10.934, 23.967], [-9.812, -14.283, 23.967], [-9.812, -17.631, 23.967], [-7.0, -5.91, 23.967], [-7.0, -9.259, 23.967], [-7.0, -12.608, 23.967], [-7.0, -15.957, 23.967], [-12.623, -19.306, 23.967]]}, "structure_relaxed_by_DFT": {"cell_angstrom": [[-5.623, 0.0, 0.0], [-2.811, -18.419, 0.0], [0.0, 0.0, 29.467]], "elements": ["O", "O", "O", "O", "O", "O", "Co", "Co", "Co", "Co", "Co", "Co", "Pt", "Pt", "Pt", "Pt", "Pt", "Pt", "O", "O", "O", "O", "O", "O", "O", "O", "O", "O", "O", "O", "Co", "Co", "Co", "Co", "Co", "Co", "Pt", "Pt", "Pt", "Pt", "Pt", "Pt", "O", "O", "O", "O", "O", "O", "O", "O", "O", "O", "O", "O", "Co", "Co", "Co", "Co", "Co", "Co", "Pt", "Pt", "Pt", "Pt", "Pt", "Pt", "O", "O", "O", "O", "O", "O", "O", "O", "O", "O", "O", "O", "Co", "Co", "Co", "Co", "Co", "Co", "Pt", "Pt", "Pt", "Pt", "Pt", "Pt", "O", "O", "O", "O", "O", "O", "In", "In", "In", "In", "In", "In", "In", "In", "In", "In", "In", "In", "In", "In", "In", "In", "In", "In", "In", "In", "In", "In", "In", "In", "In", "In", "In", "In", "In", "In", "In", "In", "In", "In", "In", "In", "In", "In", "In", "In", "In", "In", "In", "In"], "positions_angstrom": [[-5.624, -9.092, 5.5], [-5.624, -2.952, 5.5], [-2.812, -9.092, 5.5], [-2.812, -2.952, 5.5], [-5.624, -15.231, 5.5], [-2.812, -15.231, 5.5], [-4.218, -8.022, 6.016], [-4.218, -1.882, 6.016], [-1.407, -8.022, 6.016], [-1.407, -1.882, 6.016], [-4.218, -14.161, 6.016], [-7.029, -14.161, 6.016], [-5.624, -10.968, 6.072], [-5.624, -4.828, 6.072], [-2.812, -10.968, 6.072], [-2.812, -4.828, 6.072], [-5.624, -17.107, 6.072], [-2.812, -17.107, 6.072], [-5.623, -6.8, 6.495], [-5.623, -0.66, 6.495], [-2.812, -6.8, 6.495], [-2.812, -0.66, 6.495], [-5.623, -12.939, 6.495], [-2.812, -12.939, 6.495], [-4.217, -8.427, 7.828], [-4.217, -2.287, 7.828], [-1.406, -8.427, 7.828], [-1.406, -2.287, 7.828], [-4.217, -14.567, 7.828], [-7.028, -14.567, 7.828], [-5.623, -7.276, 8.325], [-5.623, -1.136, 8.325], [-2.811, -7.276, 8.325], [-2.811, -1.136, 8.325], [-5.623, -13.415, 8.325], [-2.811, -13.415, 8.325], [-4.217, -10.346, 8.358], [-4.217, -4.207, 8.358], [-7.028, -10.346, 8.358], [-1.405, -4.207, 8.358], [-4.217, -16.486, 8.358], [-7.028, -16.486, 8.358], [-4.217, -12.271, 8.867], [-4.217, -6.131, 8.867], [-7.028, -12.271, 8.867], [-1.406, -6.131, 8.867], [-4.217, -18.41, 8.867], [-7.028, -18.41, 8.867], [-5.62, -7.783, 10.16], [-5.626, -1.638, 10.16], [-2.809, -7.785, 10.162], [-2.815, -1.642, 10.164], [-5.623, -13.925, 10.161], [-2.81, -13.922, 10.16], [-4.215, -6.636, 10.698], [-4.227, -0.491, 10.701], [-1.401, -6.634, 10.696], [-1.404, -0.49, 10.7], [-4.215, -12.78, 10.698], [-7.027, -12.78, 10.698], [-5.619, -9.723, 10.672], [-5.622, -3.578, 10.666], [-2.812, -9.722, 10.677], [-2.811, -3.576, 10.681], [-5.628, -15.86, 10.679], [-2.814, -15.862, 10.668], [-5.62, -11.636, 11.218], [-5.619, -5.488, 11.207], [-2.81, -11.636, 11.217], [-2.807, -5.492, 11.22], [-5.629, -17.77, 11.222], [-2.816, -17.763, 11.214], [-4.208, -7.158, 12.506], [-4.243, -1.01, 12.505], [-1.401, -7.153, 12.501], [-1.398, -1.007, 12.505], [-4.207, -13.309, 12.506], [-7.033, -13.31, 12.506], [-5.616, -12.186, 13.094], [-5.612, -6.034, 13.105], [-2.807, -12.166, 13.083], [-2.803, -6.018, 13.08], [-5.633, -18.327, 13.081], [-2.822, -18.299, 13.16], [-4.219, -9.119, 13.006], [-4.232, -2.964, 12.996], [-1.398, -9.109, 12.983], [-1.388, -2.959, 12.994], [-4.229, -15.272, 13.005], [-7.038, -15.272, 13.014], [-4.215, -11.04, 13.616], [-4.206, -4.885, 13.61], [-7.012, -11.033, 13.596], [-1.39, -4.889, 13.615], [-4.256, -17.18, 13.681], [-7.012, -17.184, 13.688], [-5.71, -1.31, 15.305], [-8.552, -2.098, 15.257], [-9.384, -5.471, 15.751], [-8.536, -8.518, 15.364], [-9.313, -11.859, 15.731], [-8.501, -15.007, 15.415], [-6.56, -4.373, 15.752], [-5.73, -7.764, 15.167], [-6.513, -10.874, 15.774], [-11.344, -14.074, 15.194], [-11.259, -17.337, 15.584], [-5.889, -4.066, 18.653], [-8.71, -5.772, 18.642], [-8.788, -9.137, 18.382], [-8.718, -12.555, 18.61], [-8.762, -15.9, 18.306], [-8.813, -19.157, 18.322], [-6.006, -7.463, 18.261], [-11.527, -10.784, 18.669], [-11.569, -14.154, 18.322], [-11.604, -17.476, 18.561], [-8.794, -2.383, 18.339], [-5.018, -2.407, 21.186], [-7.83, -4.081, 21.186], [-7.83, -7.43, 21.186], [-7.83, -10.779, 21.186], [-7.83, -14.128, 21.186], [-7.83, -17.477, 21.186], [-10.641, -5.756, 21.186], [-10.641, -9.105, 21.186], [-10.641, -12.453, 21.186], [-10.641, -15.802, 21.186], [-10.641, -19.151, 21.186], [-6.984, -2.57, 23.885], [-9.795, -4.244, 23.885], [-9.795, -7.593, 23.885], [-9.795, -10.942, 23.885], [-9.795, -14.29, 23.885], [-9.795, -17.639, 23.885], [-6.984, -5.918, 23.885], [-6.984, -9.267, 23.885], [-6.984, -12.616, 23.885], [-6.984, -15.965, 23.885], [-12.606, -19.314, 23.885]]}, "work_of_adhesion_is_capped": "The calculated work to part is larger than the metal's own work of cohesion, so the work of adhesion is the latter. The work to part is the interface's, and a margin of under about 0.1 J/m² doesn't settle which would break first.", "notes_on_the_results": {"warnings": ["The first layer's atoms have moved sideways against one another by 0.6 Å in rms, so that layer has turned or rearranged under the rest of the film, and the results are for that structure. In PET-MAD this placing takes 1.26 J/m² to part, against a median of 1.26 for all 16.", "Relaxed from where they part, the two sides would give 1.71 J/m². The work to part is less, since a side lies lower when it's relaxed as it was first made.", "By PET-MAD's energies of known phases, these two would react, by 0.43 eV an atom. This is their contact before any new phase has grown."]}, "run_times": ["search of a film's placings with PET-MAD (140 atoms): 106 s on 16 vCPUs (Intel Xeon).", "r²SCAN+rVV10 relaxation of a slab, 5 runs (44 to 140 atoms): 84 to 509 s each on 16 vCPUs (AMD EPYC, Intel Xeon)."]}